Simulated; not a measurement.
{"film": "CuAl2", "face": "θ-CuAl₂(101)", "precursor": "Cu(hfac)(vtms)", "co_reactants": ["AlH(CH3)2"], "abbreviations": {"vtms": "vinyltrimethylsilane, SiC5H12", "Hhfac": "hexafluoroacetylacetone (enol), C5H2O2F6", "hfac": "hexafluoroacetylacetonate, C5HO2F6"}, "about": "A calculated cycle of thermal atomic layer deposition (ALD), in growth on one face of the film itself, so it says nothing of nucleation on another material. Its values are calculated, and use a measurement only where they say so. The precursor and the process may never have been tried, and volatility wasn't calculated. * marks an adsorbed species, (g) a gas and (s) a solid. Formulas show which atoms are joined, and no multiple bonds.", "caveat": "In rev-vdW-DF2's tests of this slab with Cl, CO and an adatom, a finer k-mesh than the energies' moved an energy of adsorption by up to 0.03 eV (2.5%), a wider cell (where the site was the same) by 0.01 eV (1.1%), and more held layers by 0.11 eV (10.4%), where the percentages are of those energies' mean size. By rev-vdW-DF2's static energies this ending would take up more Al even at the film's Al-poor limit, so a lone fragment here binds to a face that would probably be partly covered. The film is taken to be this form of the crystal, though it may grow in another, or be amorphous.", "series": ["Thermal ALD on θ-CuAl₂(101) with AlH(CH3)2, in which the metal's precursor changes", "Thermal ALD on θ-CuAl₂(101) from Cu(hfac)(vtms), in which the co-reactant changes", "Thermal ALD from Cu(hfac)(vtms) and AlH(CH3)2, in which the film or its face changes"], "conditions": "Cu(hfac)(vtms) at 10 Pa for 2 s, then AlH(CH3)2 at 100 Pa for 10 s, each followed by 5 s in vacuum. Single AlH(CH3)2 units are in equilibrium with larger molecules, which are taken to land as such units with no barrier.", "method": {"slab": "The slab was cut from the crystal at rev-vdW-DF2's lattice (a = 6.044, c = 4.870 Å), and is 6.3 Å thick, with its lowest 42% of atoms held and Al and Cu outermost. In rev-vdW-DF2 its surface energy is 20% above that of the lowest face that was tried, (001), at chemical potentials midway between those of the film's equilibria with its two neighbouring solids.", "dft": "Plane-wave PAW DFT in our DFT code. Each adsorbed fragment and each step was calculated alone on a slab about 11 to 14 Å wide. Learned potentials proposed poses and paths, and rev-vdW-DF2 gave the structures and the adsorbates' harmonic vibrations. r²SCAN+rVV10, optB88-vdW and RPBE are single points on those. optB88-vdW is close kin to rev-vdW-DF2, so their agreement shows little. RPBE has no dispersion, and can leave a molecule unbound on those structures, which acts as a false barrier to its landing, so its kinetics means little for bulky precursors.", "network": "The steps were listed by rule: the loss of each ligand, the scissions of small fragments, chosen transfers of H and of ligands, and the ways to volatile products. A step outside that list may be faster. A metal complex or silane that any of our cycles doses is taken only in the pose in which it lands, even where a step makes it on the face. Some have a form that is lower by 0.2 to about 2 eV, so such a step can be far too slow. A larger ligand breaks down only by the one or two routes that a rough search with the learned potential PET-MAD found easiest, and takes H in one order. That choice matters: for one Ru precursor, adding other cycles' carbon fragments cut the growth 7 to 600 times, and the precursor's own deposition thousands of times. The co-reactant by itself runs on all this cycle's steps, which depend on the precursor's ligands, so its own deposit, and whether growth counts as self-limited, can differ greatly between cycles on one face.", "rates": "Harmonic transition-state theory, on the adsorbates' own modes less a saddle's lowest, with those under 50 cm⁻¹ raised to that, and ideal gases with their full entropy. There's no tunnelling, and equivalent paths count once. Diffusion and a molecule's landing in its adsorbed state are assumed to have no barrier. An atom joins or leaves a solid, with no barrier, as a bare adatom. On a flat face a lone one usually lies well above the solid, so the last ligand may leave more easily at a real step or island. A metal atom can also do so with one of the face's O, as at a kink, and in a further run with one halogen. Either can give etching, which may or may not be real. Where DFT's layers of a compound film's own elements, or of Al or Zn, gather into islands, atoms also pass straight between those and the solids, which can speed etching as well as growth, though a step's values are a lone adatom's. Other atoms first have to leave theirs.", "simulation": "Our own mean-field rate equations, with 15 sites a nm² and nothing fitted to measurements, ran from the clean face for up to 100 cycles. Residues can go on building up for thousands, so even a growth that isn't marked as still changing may later fall, or stop. By-products never return, one with a metal, Si or B but no C or H leaves no faster than its vapour pressure in that functional allows (where it isn't also a reactant, and the calculated solids and 100 Pa of O2 can make it up; RPBE's is often many powers of ten above the others', and can give false etching), and the face keeps its structure. In a cycle, residues stay on top and block the face, and a solid that their chemical potentials favour is only noted. The precursor was also run by itself, on the steps that all its cycles on this face share, and once more with its metal's carbides, nitrides, oxides and phosphides free to grow and one atomic layer of the film within reach. Any carbon of its own can also become graphite, with no barrier, in a third such run, and in no other. In those three its own O, and its N except on a nitride, are crowded as its other fragments are. No other solid has a surface of its own, so the model can miss the growth of an oxide that ends a real window. The cycles ended sooner only where they repeated exactly, or were very slow to integrate. Any others are marked as still changing if their deposit varied by over 5% plus 0.005 atoms a nm² in the last 30, unless they swing. A swing's mean can depend on the time steps. The metal and each calculated compound of the film's two elements can grow, with no barrier to nucleation or to mixing, though a bare metal atom reaches a compound only through its pure solid, and one atomic layer of the earlier film can react in each cycle, or in the whole of a reactant's run by itself. Many windows rest on that depth. Bare foreign adatoms that are under 1e-20 a site name no solid, unless the face also holds islands of them, or bare carbon chains.", "crowding": "A fragment's binding weakens as in DFT's layers of it, or of one with the same two or more atoms other than H, and steeply beyond the densest, which a small cell can make too sharp for a large ligand. Any other, and NH3, is raised by the layer's spreading pressure times its van der Waals footprint, and if it's volatile by at most its binding. Any attraction in DFT's layers is left out, unless single atoms gather into islands. A gas with a calculated vapour pressure counts as volatile above 1e-4 Pa, a sharp switch that can itself start or stop the growth. Only this cycle's own layers lend their curves, so another cycle on this face may crowd the same fragment differently. A molecule that may lie on top of the layer takes almost no room, so one that evaporates slowly can pile up past a layer. A metal complex's saddle is raised as its reactants are, and any other by the mean of its two sides. There are no hydrogen bonds between unlike species, so NH3 and H2O are hindered too much. In 5678 of our rev-vdW-DF2 calculations of a fragment or a saddle in a layer of another, made after this rule was chosen, the mean rise was 0.52 eV, and 0.80 eV by this rule, whose mean error was 0.50 eV (77% of the rises' mean size). 40% of those layers were of O, CO, Cl or F, and 75% on pure metals. A full layer can jam, since a step's products need their whole size in it, which can give a false lack of growth. Growth can be very sensitive to those sizes: making one residue 7% smaller cut one cycle's a hundredfold, and giving fragments that differ only in H their own sizes, in place of one, moved some onsets by over 200 K, in several functionals alike. The model also assumes that H crowds only H, that bare metal atoms crowd only each other, that a co-reactant's own O, N, halogen, Si, B, Al or Zn species crowd only each other (but for O beside a halide or oxide precursor), and that all the rest crowd each other. In DFT's layers those groups do crowd each other. The assumption stands in for a real layer's defects and for reactions on top of it, so the groups' amounts can add up to more than a real face holds. One further run has a single group. Where a layer was calculated in two cells, and its lone fragment binds more strongly in the wider one than in the narrower, that gain is left out, as is any smaller repulsion."}, "checks_against_measurements": ["This model missed our pass mark against published processes (70% of each outcome right, and temperatures within 50 K, better than guessing their median and 75% in order). So did an earlier version, whose cases guided its changes. It ran at its own doses, on flat faces, and is fitted to no case, but wasn't built blind to any. Growth counted, self-limited or not, at any temperature that the paper tried, unless one foreign solid stayed favoured. The figures are rev-vdW-DF2's. Its new cases are too few for a pass. Of 6 processes that grew the metal, it grew it in 3, but all of those are just old cases with one more dose. In 6 that grew an oxide or a nitride, it grew no metal, but nothing else either. For 7 precursors, its temperatures of decomposition were a mean 219 K from the published ones (42% of the absolute temperature; +162 K with its sign), or 120 K (23%; +40 K) if their carbon can become graphite, against 85 K for guessing their median. Many of the published ones are only upper bounds, and one is disputed. On the old cases, which are no test of the changes, it grew the metal in 19 of the 24 that did (RPBE in 4, and rev-vdW-DF2 in 2 if every adsorbate crowds every other), and wrongly in 3 of the 11 that didn't. It was off by 78 K (16%; +58 K) in 18 lowest reported temperatures of growth, against 47 K for guessing, and by 267 K (50%; +255 K) in 8 of decomposition, or 126 K (24%; +37 K) with graphite, against 86 K. Temperatures outside 50 to 650 °C count as those ends, and without graphite 9 of the 15 precursors didn't decompose below 650 °C. Most of the processes that grew the metal burn the ligands of Ru, Rh or Ir, and none confirms the model's growth from a chloride, or of a silicide or an aluminide.", "The model also missed our pass mark on published processes for Co, Cu, Ni, Pt, W and four nitrides, with no silicide or aluminide among them. They were listed beforehand, but the model was then changed after runs on closely related cycles, and a few weren't calculated. In rev-vdW-DF2 it grew the metal in 13 of 15 that did (7 if every adsorbate crowds every other, and 4 in RPBE), though two of those were only a Cu precursor's own decomposition. The count stayed at 13 until more of nitrogen's steps were added, which made it 14, but that came after these results had been seen, so the gain is no test. It grew the metal in just 2 of 12 more that had been set aside as poorer tests. It grew a conducting nitride in 2 of 10 that did, and only from 450 °C. Of 28 that gave an oxide, another nitride or nothing, it wrongly grew the conductor in 11 (4 with that crowding), and nothing in 14. With O₂ or O₃ as the only co-reactant, all 12 processes of Co, Cu, Ni and W really gave oxides, but it gave the metal in 7. It was off by a mean 122 K (23% of the absolute temperature; +89 K with its sign) in 11 lowest reported temperatures of growth, most of all on the nitrides, against 79 K for guessing their median. In 11 temperatures of decomposition, many only bounds and none on Cu or Ni, it was off by 264 K (51%; +264 K), or 135 K (26%; +84 K) with graphite, against 66 K. Those figures count as 650 °C the 2 that didn't grow below that, and the 7 that didn't decompose (1 with graphite).", "Against the tabulated enthalpies of 26 whole reactions of 12 precursors (halides, carbonyls and RuO₄), for each molecule of precursor, the mean absolute error was 1.57 eV (47% of the mean size) in rev-vdW-DF2, 1.59 (47%) in r²SCAN+rVV10, 1.94 (57%) in optB88-vdW and 1.76 (52%) in RPBE. Every one was too far uphill in every method, so the methods' spread doesn't show this error. VASP repeated three of them in all but RPBE, and was a further 0.05 to 0.36 eV uphill (2% to 13% of the error). In rev-vdW-DF2, 93 differences between them of over 0.3 eV (5.1 on average) were 15% off, and 95% had the right sign. So rev-vdW-DF2 missed our pass mark (0.5 eV and 15%). For 3 that burn two precursors' ligands, the mean absolute error was 5.53 eV (8.9% of the mean size) in rev-vdW-DF2, 4.46 (7.1%) in r²SCAN+rVV10, 5.67 (9.1%) in optB88-vdW and 4.88 (7.8%) in RPBE. So rev-vdW-DF2 missed our pass mark (the same).", "Against 15 barriers of small molecules on Ru, Rh, Ir and NiAl, derived from measurements (three are those of functionals that match molecular beams, one of them RPBE), the mean absolute error was 0.41 eV (46% of the mean size) in rev-vdW-DF2, 0.50 (55%) in r²SCAN+rVV10, 0.35 (39%) in optB88-vdW and 0.16 (18%) in RPBE. On average rev-vdW-DF2 put the 7 from the gas 0.56 eV (77%) too low, the 5 splittings on the surface 0.29 eV (31%) too low and the 3 recombinations 0.28 eV (22%) too high. In rev-vdW-DF2, 29 differences between them of over 0.2 eV (0.87 on average) were 58% off, and 86% had the right sign. So rev-vdW-DF2 missed our pass mark (0.2 eV and 25%, with differences under 50% off and 85% right in sign). RPBE met it. Trends between faces are barely tested. No measured case had a halogen, a precursor or a large ligand, or was on Mo or a silicide.", "Against 9 binding energies of H, O and small molecules on Ru, Rh and Ir, derived from measurements, the mean absolute error was 0.33 eV (29% of the mean size) in rev-vdW-DF2, 0.49 (43%) in r²SCAN+rVV10, 0.33 (29%) in optB88-vdW and 0.29 (25%) in RPBE. In rev-vdW-DF2, all of them were too strong. RPBE's error is mostly that of NH₃ and two alkanes, which it binds too weakly or not at all. In rev-vdW-DF2, 7 differences between them of over 0.2 eV (0.61 on average) were 25% off, and 100% had the right sign. So rev-vdW-DF2 missed our pass mark (0.2 eV and 25%, with differences under 50% off and 85% right in sign). Trends between faces are barely tested. No measured case had a halogen, a precursor or a large ligand, or was on Mo or a compound."], "this_network": {"fragments": 112, "steps": {"with a saddle": 145, "with no saddle on their lowest proposed path": 3, "with an estimated top": 1, "dropped, since a fragment of theirs falls apart by itself": 1}, "layers": 17}, "how_steps_are_given": "Each functional's list is the reaction energy and the barrier (electronic, in eV), and log10 of the rate constant per second at 200, 300 and 400 °C. All are for the bare face, and count from reactants that lie apart, so crowding changes them. A rate is the constant times each reactant's coverage, and a landing's is for one site at its dose's pressure. The bonds and the prefactor are rev-vdW-DF2's, and the prefactor goes with the electronic barrier at 300 °C. The lists of fastest steps rank only scissions, chosen transfers and desorption, and not additions or most other reverse steps, which may be faster.", "cycle": {"simulation": "rev-vdW-DF2's at 400 °C", "outcome": "the cycles deposit an excess of the co-reactant's metal, with solid Al2O3 favoured; the co-reactant by itself, from the clean face, goes on depositing its own metal", "route": "A closed route for one unit of film, which doesn't run at any useful rate. It's pieced together from the commonest steps in any of that simulation's cycles, with a preference for taking up a co-reactant and for ordinary by-products.", "net": {"reaction": "Cu(hfac)(vtms)(g) + 11/6 [AlH(CH3)2]3(g) → CuAl2(s) + AlH2(hfac)(g) + 5/2 Al(CH3)3(g) + vtms(g) + 7/2 CH4(g)", "electronic energy, and free energy at 200, 300 and 400 °C with each gas at 1 bar, in eV": {"rev-vdW-DF2": [-1.54, -4.85, -5.53, -6.2], "r²SCAN+rVV10": [-1.43, -4.74, -5.42, -6.08], "optB88-vdW": [-1.02, -4.33, -5.02, -5.68], "RPBE": [-2.23, -5.54, -6.22, -6.88]}, "agreement": "The functionals agree on the sign at 300 °C, where they differ by up to 1.20 eV, or 22% of its mean size.", "by_other_methods": {"about": "Enthalpy at 298 K, partly from measurement. The gases and the solid's free atoms are in each method, in Gaussians, with rev-vdW-DF2's vibrations. The atoms condense by their elements' measured enthalpies of sublimation (CRC Handbook, 2000), and a compound forms from its elements in rev-vdW-DF2. It has no spin–orbit coupling, whose lowering of a heavy atom would put deposition further downhill. No rate or simulation uses it. Against the tabulated enthalpies of 12 reductions of gaseous halides and oxides by H₂, the mean absolute error was 0.46 eV (20% of the mean size) in ωB97M-V, 0.55 (23%) in ωB97M(2) and 0.35 (15%) in CCSD(T). So ωB97M-V missed our pass mark (0.5 eV and 15%). On the 26 reactions by which the slabs' methods were checked, the mean absolute error was 0.72 eV (21% of the mean size) in ωB97M-V, 0.85 (25%) in ωB97M(2) and 0.32 (9.4%) in CCSD(T). On the 3 that burn ligands, the mean absolute error was 1.68 eV (2.7% of the mean size) in ωB97M-V, 1.68 (2.7%) in ωB97M(2) and 0.32 (2.1%) in CCSD(T) (on the 1 that gave a value). No scored case had Rh or Ir.", "enthalpy_at_25_°C_eV": {"CCSD(T)": -1.02, "ωB97M-V": -1.37, "ωB97M(2)": -1.03}}}, "doses": [{"dose": "Cu(hfac)(vtms)", "sum": "Al(s) + Cu(hfac)(vtms)(g) + 2 Al* → CuAl2(s) + Al(hfac)* + vtms(g)", "steps": [{"step": "Cu(hfac)(vtms)(g) → Cu(hfac)(vtms)*", "rev-vdW-DF2": [-2.15, 0.0, 3.6, 3.6, 3.5], "r²SCAN+rVV10": [-2.47, 0.0, 3.6, 3.6, 3.5], "optB88-vdW": [-2.48, 0.0, 3.6, 3.6, 3.5], "RPBE": [-0.21, 0.0, 0.0, -0.2, -0.4]}, {"step": "Cu(hfac)(vtms)* → Cu(vtms)* + hfac*", "rev-vdW-DF2": [-0.94, 0.07, 11.9, 12.1, 12.1], "r²SCAN+rVV10": [-1.11, 0.13, 11.2, 11.5, 11.7], "optB88-vdW": [-0.77, 0.06, 12.0, 12.1, 12.2], "RPBE": [-0.21, 0.0, 13.0, 13.1, 13.1], "bonds_at_the_saddle": "Cu–O 2.63 Å", "log10_prefactor": 12.6}, {"step": "Cu(vtms)* → Cu* + vtms*", "rev-vdW-DF2": [-0.04, 0.39, 8.2, 8.9, 9.4], "r²SCAN+rVV10": [0.06, 0.54, 6.6, 7.6, 8.3], "optB88-vdW": [-0.13, 0.3, 9.2, 9.8, 10.1], "RPBE": [0.0, 0.48, 7.3, 8.1, 8.7], "bonds_at_the_saddle": "Cu–C 3.09 Å", "log10_prefactor": 12.4}, {"step": "vtms* → vtms(g)", "rev-vdW-DF2": [0.89, 0.89, 8.9, 10.5, 11.5], "r²SCAN+rVV10": [1.03, 1.03, 7.4, 9.3, 10.5], "optB88-vdW": [0.98, 0.98, 8.0, 9.7, 10.9], "RPBE": [-0.17, 0.0, 13.0, 13.1, 13.1], "log10_prefactor": 18.3}, {"step": "Al(s) → Al*", "reaction_energy_eV": {"rev-vdW-DF2": 0.02, "r²SCAN+rVV10": -0.05, "optB88-vdW": 0.02, "RPBE": 0.04}}, {"step": "Al* + hfac* → Al(hfac)*", "rev-vdW-DF2": [-0.46, 0.84, 5.2, 6.8, 7.9], "r²SCAN+rVV10": [-0.42, 0.98, 3.7, 5.6, 6.9], "optB88-vdW": [-0.48, 0.83, 5.3, 6.9, 8.0], "RPBE": [-0.91, 0.09, 13.0, 13.1, 13.1], "bonds_at_the_saddle": "Al–O 2.29 Å", "log10_prefactor": 14.2}, {"step": "Cu* → Cu(s)", "reaction_energy_eV": {"rev-vdW-DF2": 0.0, "r²SCAN+rVV10": 0.02, "optB88-vdW": -0.02, "RPBE": 0.13}}, {"step": "3 Cu(s) + Al* → Cu3Al(s)", "times": "1/3", "reaction_energy_eV": {"rev-vdW-DF2": -0.78, "r²SCAN+rVV10": -0.77, "optB88-vdW": -0.75, "RPBE": -0.78}}, {"step": "2/7 Cu3Al(s) + Al* → 3/7 Cu2Al3(s)", "times": "7/6", "reaction_energy_eV": {"rev-vdW-DF2": -0.16, "r²SCAN+rVV10": -0.12, "optB88-vdW": -0.2, "RPBE": -0.16}}, {"step": "Cu2Al3(s) + Al* → 2 CuAl2(s)", "times": "1/2", "reaction_energy_eV": {"rev-vdW-DF2": -0.18, "r²SCAN+rVV10": 0.04, "optB88-vdW": -0.13, "RPBE": -0.19}}]}, {"dose": "AlH(CH3)2", "sum": "Al(hfac)* + 11/6 [AlH(CH3)2]3(g) → Al(s) + AlH2(hfac)(g) + 5/2 Al(CH3)3(g) + 2 Al* + 7/2 CH4(g)", "steps": [{"step": "[AlH(CH3)2]3(g) → 3 AlH(CH3)2*", "times": "11/6", "rev-vdW-DF2": [-1.5, 0.0, 2.6, 1.5, -1.0], "r²SCAN+rVV10": [-2.07, 0.0, 2.7, 2.1, 1.0], "optB88-vdW": [-1.47, 0.0, 3.2, 2.1, -0.3], "RPBE": [-0.14, 0.0, -2.0, -4.5, -7.0]}, {"step": "AlH(CH3)2* → Al(CH3)2* + H*", "times": "5/2", "rev-vdW-DF2": [-0.11, 0.13, 12.5, 12.7, 12.9], "r²SCAN+rVV10": [-0.16, 0.11, 12.7, 12.9, 13.0], "optB88-vdW": [-0.08, 0.13, 12.4, 12.7, 12.8], "RPBE": [-0.16, 0.13, 12.5, 12.7, 12.9], "bonds_at_the_saddle": "Al–H 2.77 Å", "log10_prefactor": 13.8}, {"step": "AlH(CH3)2* → AlH(CH3)* + CH3*", "times": "3", "rev-vdW-DF2": [-0.05, 0.25, 9.3, 9.8, 10.1], "r²SCAN+rVV10": [-0.07, 0.17, 10.3, 10.6, 10.8], "optB88-vdW": [0.0, 0.3, 8.8, 9.4, 9.8], "RPBE": [-0.04, 0.36, 8.3, 8.9, 9.4], "bonds_at_the_saddle": "Al–C 2.48 Å", "log10_prefactor": 12.0}, {"step": "Al(CH3)2* + CH3* → Al(CH3)3*, with no saddle by assumption", "times": "5/2", "note": "Many starts of Al(CH3)3* fell apart as they relaxed on the learned potential PET-MAD, so the simulation lets it split and rejoin with no saddle, beside any path that has one. DFT didn't test that.", "reaction_energy_eV": {"rev-vdW-DF2": 0.31, "r²SCAN+rVV10": 0.38, "optB88-vdW": 0.32, "RPBE": 0.43}}, {"step": "Al(CH3)3* → Al(CH3)3(g)", "times": "5/2", "rev-vdW-DF2": [0.87, 0.87, 8.7, 10.1, 11.1], "r²SCAN+rVV10": [1.08, 1.08, 6.4, 8.3, 9.5], "optB88-vdW": [0.9, 0.9, 8.4, 9.9, 10.9], "RPBE": [0.03, 0.03, 13.0, 13.1, 13.1], "log10_prefactor": 17.8}, {"step": "AlH(CH3)* → Al(CH3)* + H*", "times": "3", "rev-vdW-DF2": [-0.14, 0.31, 10.3, 10.8, 11.2], "r²SCAN+rVV10": [-0.33, 0.19, 11.5, 11.8, 12.1], "optB88-vdW": [-0.05, 0.38, 9.5, 10.2, 10.6], "RPBE": [-0.21, 0.27, 10.7, 11.1, 11.5], "bonds_at_the_saddle": "Al–H 2.24 Å", "log10_prefactor": 13.5}, {"step": "Al(hfac)* + H* → AlH(hfac)*", "rev-vdW-DF2": [-0.17, 0.58, 7.1, 8.1, 8.9], "r²SCAN+rVV10": [0.03, 0.67, 6.1, 7.4, 8.2], "optB88-vdW": [-0.31, 0.49, 8.0, 8.9, 9.5], "RPBE": [0.01, 0.6, 6.8, 7.9, 8.7], "bonds_at_the_saddle": "Al–H 2.60 Å", "log10_prefactor": 13.2}, {"step": "AlH(hfac)* + H* → AlH2(hfac)*", "rev-vdW-DF2": [0.33, 5.5, 6.9, 7.8], "r²SCAN+rVV10": [0.38, 0.7, 5.7, 7.0, 7.9], "optB88-vdW": [0.33, 0.81, 4.6, 6.1, 7.1], "RPBE": [0.4, 0.81, 4.6, 6.1, 7.2], "bonds_at_the_saddle": "Al–H 2.12 Å", "log10_prefactor": 13.2}, {"step": "AlH2(hfac)* → AlH2(hfac)(g)", "rev-vdW-DF2": [2.02, 2.02, -2.0, 1.7, 4.3], "r²SCAN+rVV10": [2.38, 2.38, -5.8, -1.5, 1.6], "optB88-vdW": [2.17, 2.17, -3.5, 0.4, 3.2], "RPBE": [0.3, 0.3, 13.0, 13.1, 13.1], "log10_prefactor": 19.5}, {"step": "Al(CH3)* + H* → Al* + CH4*", "times": "3", "rev-vdW-DF2": [-0.06, 1.63, -4.3, -1.4, 0.8], "r²SCAN+rVV10": [0.11, 1.76, -5.7, -2.5, -0.2], "optB88-vdW": [-0.07, 1.69, -5.0, -1.9, 0.3], "RPBE": [-0.14, 1.67, -4.8, -1.7, 0.5], "bonds_at_the_saddle": "Al–C 2.16 Å, C–H 1.52 Å", "log10_prefactor": 12.9}, {"step": "CH3* + H* → CH4*", "times": "1/2", "rev-vdW-DF2": [-0.14, 1.48, -2.3, 0.4, 2.3], "r²SCAN+rVV10": [0.12, 1.64, -4.1, -1.1, 1.1], "optB88-vdW": [-0.15, 1.54, -3.0, -0.2, 1.8], "RPBE": [-0.36, 1.48, -2.3, 0.4, 2.3], "bonds_at_the_saddle": "C–H 1.61 Å", "log10_prefactor": 13.4}, {"step": "CH4* → CH4(g)", "times": "7/2", "rev-vdW-DF2": [0.12, 0.12, 11.3, 11.3, 11.3], "r²SCAN+rVV10": [0.12, 0.12, 11.3, 11.3, 11.3], "optB88-vdW": [0.15, 0.15, 10.9, 11.0, 11.0], "RPBE": [-0.05, 0.0, 13.0, 12.8, 12.5], "log10_prefactor": 12.3}, {"step": "Al* → Al(s)", "reaction_energy_eV": {"rev-vdW-DF2": -0.02, "r²SCAN+rVV10": 0.05, "optB88-vdW": -0.02, "RPBE": -0.04}}]}]}, "competing_reactions": {"fastest_steps_of_each_reactant_and_ligand": {"Cu(hfac)(vtms)*": [{"step": "Cu(hfac)(vtms)* → Cu(vtms)* + hfac*", "values": "as above"}, {"step": "Cu(hfac)(vtms)* → Cu(hfac)* + vtms*", "rev-vdW-DF2": [-0.89, 0.24, 10.6, 11.0, 11.4], "r²SCAN+rVV10": [-1.03, 0.25, 10.4, 10.9, 11.3], "optB88-vdW": [-0.76, 0.25, 10.5, 11.0, 11.3], "RPBE": [-0.45, 0.2, 11.0, 11.4, 11.7], "bonds_at_the_saddle": "Cu–C 2.54 Å", "log10_prefactor": 13.1}, {"step": "Cu(hfac)(vtms)* + H* → Cu(vtms)* + Hhfac*", "note": "Its top isn't a converged saddle, but is held where a learned potential's was.", "rev-vdW-DF2": [-0.34, 0.75, 5.8, 7.2, 8.1], "r²SCAN+rVV10": [-0.51, 1.2, 1.1, 3.3, 4.8], "optB88-vdW": [-0.09, 0.84, 4.9, 6.4, 7.5], "RPBE": [-0.13, 1.02, 3.0, 4.8, 6.1], "log10_prefactor": 13.8}, {"step": "Cu(hfac)(vtms)* → Cu(hfac)(vtms)(g)", "rev-vdW-DF2": [2.15, 2.15, -4.1, -0.2, 2.5], "r²SCAN+rVV10": [2.47, 2.47, -7.5, -3.0, 0.1], "optB88-vdW": [2.48, 2.48, -7.6, -3.1, 0.0], "RPBE": [0.21, 0.21, 13.0, 13.1, 13.1], "log10_prefactor": 18.7}], "AlH(CH3)2*": [{"step": "AlH(CH3)2* → Al(CH3)2* + H*", "values": "as above"}, {"step": "AlH(CH3)2* → AlH(CH3)* + CH3*", "values": "as above"}, {"step": "AlH(CH3)2* → AlH(CH3)2(g)", "rev-vdW-DF2": [1.37, 1.37, 3.1, 5.5, 7.1], "r²SCAN+rVV10": [1.66, 1.66, 0.0, 2.9, 4.9], "optB88-vdW": [1.39, 1.39, 2.9, 5.3, 6.9], "RPBE": [0.76, 0.76, 9.6, 10.8, 11.7], "log10_prefactor": 17.5}], "vtms*": [{"step": "vtms* → vtms(g)", "values": "as above"}, {"step": "vtms* → Si(CH3)3* + CH2CH*", "rev-vdW-DF2": [0.06, 1.19, -0.6, 1.6, 3.2], "r²SCAN+rVV10": [-0.11, 1.13, 0.1, 2.2, 3.7], "optB88-vdW": [0.13, 1.31, -1.8, 0.6, 2.3], "RPBE": [0.03, 1.38, -2.5, 0.0, 1.8], "bonds_at_the_saddle": "C–Si 2.52 Å", "log10_prefactor": 12.2}, {"step": "vtms* → Si(CH3)2(CHCH2)* + CH3*", "rev-vdW-DF2": [0.2, 1.44, -2.0, 0.6, 2.5], "r²SCAN+rVV10": [0.04, 1.28, -0.4, 2.0, 3.7], "optB88-vdW": [0.24, 1.55, -3.2, -0.3, 1.7], "RPBE": [0.37, 1.65, -4.2, -1.2, 1.0], "bonds_at_the_saddle": "Si–C 2.48 Å", "log10_prefactor": 13.3}], "hfac*": [{"step": "hfac* → CF2C(O)CHC(CF3)O* + F*", "rev-vdW-DF2": [-1.23, 0.25, 10.7, 11.1, 11.4], "r²SCAN+rVV10": [-1.19, 0.29, 10.3, 10.8, 11.2], "optB88-vdW": [-1.32, 0.21, 11.2, 11.5, 11.8], "RPBE": [-1.88, 0.27, 10.5, 11.0, 11.3], "bonds_at_the_saddle": "C–F 1.96 Å", "log10_prefactor": 13.3}, {"step": "hfac* → CF3CCHC(CF3)O* + O*", "note": "In DFT further bonds parted beyond its top.", "rev-vdW-DF2": [-1.4, 0.42, 9.0, 9.7, 10.2], "r²SCAN+rVV10": [-1.34, 0.51, 8.0, 8.9, 9.5], "optB88-vdW": [-1.56, 0.36, 9.6, 10.2, 10.6], "RPBE": [-1.53, 0.56, 7.5, 8.5, 9.2], "bonds_at_the_saddle": "C–O 1.84 Å", "log10_prefactor": 13.4}, {"step": "hfac* → CF3C(O)CC(CF3)O* + H*", "rev-vdW-DF2": [0.4, 1.56, -1.8, 0.8, 2.7], "r²SCAN+rVV10": [0.22, 1.52, -1.3, 1.3, 3.1], "optB88-vdW": [0.38, 1.63, -2.5, 0.2, 2.2], "RPBE": [0.41, 1.61, -2.3, 0.4, 2.4], "bonds_at_the_saddle": "C–H 1.63 Å", "log10_prefactor": 14.6}], "CH3*": [{"step": "CH3* → CH2* + H*", "rev-vdW-DF2": [0.57, 1.35, -0.9, 1.4, 3.0], "r²SCAN+rVV10": [0.5, 1.33, -0.6, 1.6, 3.2], "optB88-vdW": [0.6, 1.42, -1.6, 0.8, 2.5], "RPBE": [1.47, -2.1, 0.4, 2.2], "bonds_at_the_saddle": "C–H 1.92 Å", "log10_prefactor": 13.3}, {"step": "CH3* → CH3(g)", "rev-vdW-DF2": [2.19, 2.19, -6.5, -2.7, 0.0], "r²SCAN+rVV10": [2.18, 2.18, -6.4, -2.6, 0.1], "optB88-vdW": [2.18, 2.18, -6.4, -2.6, 0.0], "RPBE": [1.79, 1.79, -2.3, 0.8, 2.9], "log10_prefactor": 16.6}]}, "the_precursor_alone": {"about": "One dose and purge of the precursor on the clean face at 400 °C, in rev-vdW-DF2's simulation.", "gases_given_off_less_taken_up_per_nm2": {"Cu(hfac)(vtms)(g)": -1.2, "vtms(g)": 1.2}, "left_on_each_nm2": {"F*": 7.3, "Al*": 4.3, "O*": 2.1, "CCCHCC*": 0.86, "Cu*": 0.63, "CCCHC(C)O*": 0.35}, "one_of_its_routes": "CuAl2(s) + Cu(hfac)(vtms)(g) → 2 CuAl(s) + vtms(g) + CCCHC(C)O* + 6 F* + O*", "steps": [{"step": "Cu(hfac)(vtms)(g) → Cu(hfac)(vtms)*", "values": "as above"}, {"step": "Cu(hfac)(vtms)* → Cu(vtms)* + hfac*", "values": "as above"}, {"step": "hfac* → CF2C(O)CHC(CF3)O* + F*", "values": "as above"}, {"step": "CF2C(O)CHC(CF3)O* → CF3C(O)CHC(CF)O* + F*", "rev-vdW-DF2": [-2.23, 0.25, 9.6, 10.0, 10.2], "r²SCAN+rVV10": [-2.35, 0.23, 9.8, 10.1, 10.3], "optB88-vdW": [-2.3, 0.21, 10.0, 10.3, 10.4], "RPBE": [-2.09, 0.58, 6.1, 7.0, 7.7], "bonds_at_the_saddle": "C–F 1.57 Å", "log10_prefactor": 12.1}, {"step": "CF3C(O)CHC(CF)O* → CF2C(O)CHC(CF)O* + F*", "rev-vdW-DF2": [-0.65, 0.61, 6.7, 7.7, 8.5], "r²SCAN+rVV10": [-0.86, 0.71, 5.5, 6.8, 7.7], "optB88-vdW": [-0.73, 0.58, 7.0, 8.0, 8.7], "RPBE": [-0.32, 0.84, 4.2, 5.7, 6.8], "bonds_at_the_saddle": "C–F 1.67 Å", "log10_prefactor": 13.1}, {"step": "CF2C(O)CHC(CF)O* → CC(O)CHC(CF2)O* + F*", "rev-vdW-DF2": [-2.23, 0.18, 11.1, 11.3, 11.5], "r²SCAN+rVV10": [-2.35, 0.39, 8.9, 9.5, 9.9], "optB88-vdW": [-2.3, 0.12, 11.8, 11.9, 12.0], "RPBE": [-2.06, 0.28, 10.0, 10.5, 10.8], "bonds_at_the_saddle": "C–F 1.75 Å", "log10_prefactor": 12.9}, {"step": "Cu(vtms)* → Cu* + vtms*", "values": "as above"}, {"step": "CC(O)CHC(CF2)O* → CCCHC(CF2)O* + O*", "rev-vdW-DF2": [-1.09, 0.8, 5.4, 6.9, 7.9], "r²SCAN+rVV10": [-0.86, 1.1, 2.2, 4.3, 5.7], "optB88-vdW": [-1.24, 0.71, 6.3, 7.6, 8.6], "RPBE": [-0.98, 0.67, 6.7, 8.0, 8.9], "bonds_at_the_saddle": "C–O 1.97 Å", "log10_prefactor": 13.9}, {"step": "vtms* → vtms(g)", "values": "as above"}, {"step": "CCCHC(CF2)O* → CCCHC(CF)O* + F*", "rev-vdW-DF2": [-1.53, 0.48, 7.6, 8.4, 9.0], "r²SCAN+rVV10": [-1.96, 0.33, 9.3, 9.8, 10.1], "optB88-vdW": [-1.62, 0.47, 7.8, 8.6, 9.1], "RPBE": [-1.38, 0.8, 4.2, 5.6, 6.6], "bonds_at_the_saddle": "C–F 1.73 Å", "log10_prefactor": 12.6}, {"step": "CCCHC(CF)O* → CCCHC(C)O* + F*", "rev-vdW-DF2": [-1.94, 5.5, 6.7, 7.6], "r²SCAN+rVV10": [-2.04, 0.83, 4.0, 5.5, 6.5], "optB88-vdW": [-2.03, 0.63, 6.2, 7.3, 8.0], "RPBE": [-2.03, 0.98, 2.5, 4.2, 5.4], "bonds_at_the_saddle": "C–F 1.71 Å", "log10_prefactor": 12.8}, {"step": "Cu* → Cu(s)", "values": "as above"}, {"step": "CuAl2(s) → CuAl(s) + Al*", "reaction_energy_eV": {"rev-vdW-DF2": 0.08, "r²SCAN+rVV10": -0.05, "optB88-vdW": 0.08, "RPBE": 0.08}}, {"step": "Cu(s) + Al* → CuAl(s)", "reaction_energy_eV": {"rev-vdW-DF2": -0.46, "r²SCAN+rVV10": -0.43, "optB88-vdW": -0.48, "RPBE": -0.46}}]}, "by_thermodynamics": {"about": "Each reactant's most favourable overall reaction by itself or with the film, whatever its rate, among the calculated solids and this network's gases, by rev-vdW-DF2's free energy at 300 °C.", "Cu(hfac)(vtms)": {"reaction": "49/3 CuAl2(s) + Cu(hfac)(vtms)(g) → 2/3 Al2O3(s) + 3 Al4C3(s) + 2 AlF3(s) + 52/3 CuAl(s) + SiC(s) + 13/2 H2(g)", "electronic energy, and free energy at 200, 300 and 400 °C with each gas at 1 bar, in eV": {"rev-vdW-DF2": [-26.06, -28.66, -28.89, -29.12], "r²SCAN+rVV10": [-29.19, -31.79, -32.02, -32.25], "optB88-vdW": [-29.01, -31.61, -31.84, -32.07], "RPBE": [-19.35, -21.95, -22.18, -22.41]}, "agreement": "The functionals agree on the sign at 300 °C, where they differ by up to 9.84 eV, or 34% of its mean size."}, "AlH(CH3)2": {"reaction": "5/3 CuAl2(s) + AlH(CH3)2(g) → 2/3 Al4C3(s) + 5/3 CuAl(s) + 7/2 H2(g)", "electronic energy, and free energy at 200, 300 and 400 °C with each gas at 1 bar, in eV": {"rev-vdW-DF2": [-0.55, -1.9, -2.07, -2.25], "r²SCAN+rVV10": [-0.7, -2.04, -2.22, -2.4], "optB88-vdW": [-0.76, -2.11, -2.28, -2.46], "RPBE": [0.45, -0.9, -1.07, -1.25]}, "agreement": "The functionals agree on the sign at 300 °C, where they differ by up to 1.21 eV, or 63% of its mean size."}}, "decomposition_in_the_gas": {"method": "Single points in Gaussian bases in our DFT code, on PBE0-D3(BJ) structures, for the single steps that a search with the learned potential OrbMol-v2 found likeliest. Saddles have transition-state theory's rates, and bonds that break without one a ceiling, from rejoining at every collision. The rates are for 10 Pa of the vapour in 100 Pa of N2, and are forward ones alone, so less is lost where the products rejoin. Surfaces, chains and routes of several steps aren't counted, and can be far faster. Against 5 measured rates of silanes' and aluminium alkyls' eliminations at high pressure, the rates were off by a mean factor of 18.1 in ωB97M-V, 19.8 in PBE0-D3(BJ) and 86.0 in r²SCAN-D4. As free-energy barriers, in ωB97M-V, 8 differences between them of over 0.2 eV (0.68 on average) were 29% off, and 100% had the right sign. So ωB97M-V missed our pass mark (tenfold, with differences under 50% off and 85% right in sign). No transition metal's rate was checked, nor the slowing at low pressure. These rates aren't in the simulation.", "Cu(hfac)(vtms)": {"fastest_at_400_°C": "Cu(hfac)(vtms) → Cu(hfac) + vtms", "log10 of a ceiling on the calculated channels' forward rate per second at 200, 300 and 400 °C": {"ωB97M-V": [1.1, 4.4, 6.4], "PBE0-D3(BJ)": [-0.4, 3.1, 5.6], "r²SCAN-D4": [-4.1, 0.1, 3.0], "ωB97M(2)": [-2.0, 1.8, 4.5], "CCSD(T)": [-1.2, 2.4, 5.0]}}, "AlH(CH3)2": {"fastest_at_400_°C": "AlH(CH3)2 → AlH(CH3) + CH3", "log10 of a ceiling on the calculated channels' forward rate per second at 200, 300 and 400 °C": {"ωB97M-V": [-20.9, -14.0, -9.5], "PBE0-D3(BJ)": [-19.9, -12.5, -7.8], "r²SCAN-D4": [-18.8, -11.5, -6.9], "ωB97M(2)": [-21.1, -13.9, -9.3], "CCSD(T)": [-20.2, -13.2, -8.7]}, "notes_on_the_results": {"doubts": ["The splitting of Al2H2(CH3)4 or Al3H3(CH3)6 isn't counted as decomposition. In ωB97M-V, under 0.1% of the formula units in 10 Pa are single AlH(CH3)2 at 100 °C, and 99.9% at 400 °C. The total lacks their reactions with each other, and the oligomers' own channels."]}}}}, "simulated_growth": {"about": "Simulated every 25 °C. Growth is the metal's atoms a nm² in the last cycle, and counts from 0.15. It's unlimited, as in chemical vapour deposition, if it's over 30 or if a dose of the precursor by itself still deposits over a quarter as much after 200 to 1,900 s of it, on the shared steps, which lack any traps or routes that this cycle's add. That deposit may then still be changing, by tenfold or more. What one reactant deposits otherwise is named at about that share, and etching is a net loss of the metal. Such rates assume an endless supply of gas. Self-limited growth needn't be saturated, since the cycle may clear the residues that stop a reactant by itself. A window is where growth is self-limited, the metal's share of the deposit is within 9 at.% of the film's, the precursor doesn't go on depositing with its residues, and no foreign solid is named. One is named only if it's favoured at the end of every dose (in unlimited growth, of the precursor's), among the elements and the incomplete set of compounds, nearly all binary, that were calculated. The face also has to hold over one atom a nm² of each of its foreign elements, even if only in whole ligands, so a solid may be favoured within a window too. Of several, the one that gains most for each of its atoms is named, though another may be more stable. All four functionals put every checked deposition from a halide, a carbonyl or RuO4 too far uphill, by about half of its enthalpy's mean size, so a lack of growth, or etching, may be false even where they agree.", "doubt": "As the precursor lands, a ligand already lets go of much of its hold on the metal, so its binding includes that, and its first barriers aren't those of the whole molecule. Whether a search finds such a form is partly chance, and can make similar precursors' binding differ by over 2 eV. The precursor's carbon has no sink in the model's main runs, so any that stays shuts the face, and limits the growth by assumption. A lack of deposition by the precursor alone, or a window's upper end, is therefore no sign that it's stable. In the other limit, if its carbon can also become graphite with no barrier, which may be too easy, the precursor alone still stops up to 650 °C in rev-vdW-DF2. Other residues, or fragments that don't reach bare C, can still shut the face, so that is no sign of stability either. Near or below the simulated amounts of F* and O*, DFT's layers rebuild the face or react, so their saturation is unsure, and a real face may go on reacting.", "rev-vdW-DF2": {"outcomes": {"50 to 125 °C": "no growth of CuAl2, with solid AlF3 favoured; the co-reactant by itself, from the clean face, goes on depositing its own metal", "150 to 175 °C": "no growth of CuAl2, with solid C favoured; the co-reactant by itself, from the clean face, goes on depositing its own metal", "200 to 475 °C": "the cycles deposit an excess of the co-reactant's metal, with solid Al2O3 favoured; the co-reactant by itself, from the clean face, goes on depositing its own metal", "500 to 625 °C": "the cycles deposit an excess of the co-reactant's metal, off the film's composition, with solid Al2O3 favoured; the co-reactant by itself, from the clean face, goes on depositing its own metal", "650 °C": "the cycles deposit an excess of the co-reactant's metal, off the film's composition, with solid C favoured; the co-reactant by itself, from the clean face, goes on depositing its own metal"}, "°C": [100, 150, 200, 250, 300, 350, 400], "Cu in a cycle": [0, 0, 0.048, 0, 0.053, 0.021, 0.044], "Al in a cycle": [0, 0, 57000, 200000, 1500000, 3400000, 3900000], "Cu from the precursor alone, with no sink for its carbon": [0, 0, 0, 0, 0, 0, 0], "Cu from the precursor alone, if its residues can form solids, and its carbon graphite, with no barrier": [0, 0, 0, 0, 0, 0, 0], "atoms from AlH(CH3)2 alone, in one dose after a long exposure of the clean face": [400, 6600, 63000, 380000, 1500000, 3500000, 3900000], "still_changing_in_the_last_cycle": "200 to 225 and 300 to 325 °C", "C left in broken ligands by its first dose": [8.1, 7.2, 6.5, 6.2, 6.2, 6.1, 6.0], "at_175_°C_where_the_cycles_give_no_growth": {"left_on_each_nm2": {"F*": 7.2, "Al*": 4.4, "Al(CH3)2*": 3.8, "O*": 1.4}}}, "r²SCAN+rVV10": {"outcomes": {"50 to 125 °C": "no growth of CuAl2, with solid AlF3 favoured; the co-reactant by itself, from the clean face, goes on depositing its own metal", "150 to 250 °C": "no growth of CuAl2, with solid C favoured; the co-reactant by itself, from the clean face, goes on depositing its own metal", "275 to 400 °C": "the cycles deposit an excess of the co-reactant's metal, off the film's composition, with solid Al2O3 favoured; the co-reactant by itself, from the clean face, goes on depositing its own metal", "425 to 600 °C": "the cycles deposit an excess of the co-reactant's metal, with solid Al2O3 favoured; the co-reactant by itself, from the clean face, goes on depositing its own metal", "625 to 650 °C": "the cycles deposit an excess of the co-reactant's metal, off the film's composition, with solid C favoured; the co-reactant by itself, from the clean face, goes on depositing its own metal"}, "°C": [100, 150, 200, 250, 300, 350, 400], "Cu in a cycle": [0, 0, 0, 0, 0.49, 0.59, 0.15], "Al in a cycle": [0, 0, 0, 0, 1000000, 2100000, 3300000], "Cu from the precursor alone, with no sink for its carbon": [0, 0, 0, 0, 0, 0, 0], "Cu from the precursor alone, if its residues can form solids, and its carbon graphite, with no barrier": [0, 0, 0, 0, 0, 0, 0], "atoms from AlH(CH3)2 alone, in one dose after a long exposure of the clean face": [2500, 26000, 140000, 450000, 1100000, 2200000, 3300000], "still_changing_in_the_last_cycle": "275 to 450 °C", "C left in broken ligands by its first dose": [9.2, 7.8, 7.2, 7.1, 7.0, 6.5, 6.1], "at_250_°C_where_the_cycles_give_no_growth": {"left_on_each_nm2": {"F*": 7.1, "Al*": 4.0, "Al(CH3)2*": 3.6, "O*": 1.3}}}, "optB88-vdW": {"outcomes": {"50 to 150 °C": "no growth of CuAl2, with solid AlF3 favoured; the co-reactant by itself, from the clean face, goes on depositing its own metal", "175 °C": "the cycles deposit an excess of the co-reactant's metal, with solid C favoured; the co-reactant by itself, from the clean face, goes on depositing its own metal", "200 to 575 °C": "the cycles deposit an excess of the co-reactant's metal, with solid Al2O3 favoured; the co-reactant by itself, from the clean face, goes on depositing its own metal", "600 to 650 °C": "the cycles deposit an excess of the co-reactant's metal, off the film's composition, with solid Al2O3 favoured; the co-reactant by itself, from the clean face, goes on depositing its own metal"}, "°C": [100, 150, 200, 250, 300, 350, 400], "Cu in a cycle": [0, 0, 0.0062, 0.027, 0.011, 0, 0], "Al in a cycle": [0, 0.97, 3400, 43000, 240000, 580000, 1600000], "Cu from the precursor alone, with no sink for its carbon": [0, 0, 0, 0, 0, 0, 0], "Cu from the precursor alone, if its residues can form solids, and its carbon graphite, with no barrier": [0, 0, 0, 0, 0, 0, 0], "atoms from AlH(CH3)2 alone, in one dose after a long exposure of the clean face": [19, 420, 5200, 43000, 260000, 900000, 1800000], "still_changing_in_the_last_cycle": "150 to 175 and 275 to 325 °C", "C left in broken ligands by its first dose": [7.4, 6.5, 6.2, 6.2, 6.2, 6.2, 6.1], "at_150_°C_where_the_cycles_give_no_growth": {"left_on_each_nm2": {"Al*": 13, "F*": 7.3, "Al(CH3)*": 6.7, "O*": 1.4}, "most_limiting_step": "None was confirmed. Making Al(CH3)2* + CH3* → Al(CH3)3* ten times faster both ways raises the growth a few cycles later from 9.9e-08 to 1.7e-07, the most of 17 tried that pile up no residue, but that gain fades. Over the last 20 of 200 more cycles the mean growth is about 0 with that haste, and about 0 without. No other step was followed so long."}}, "RPBE": {"outcomes": {"50 °C": "self-limited growth, off the film's composition, with solid AlF3 favoured", "75 °C": "growth, with solid AlF3 favoured; the co-reactant by itself, from the clean face, goes on depositing its own metal", "100 °C": "growth, off the film's composition, with solid AlF3 favoured; the co-reactant by itself, from the clean face, goes on depositing its own metal", "125 °C": "the cycles deposit an excess of the co-reactant's metal, with solid Al2O3 favoured; the co-reactant by itself, from the clean face, goes on depositing its own metal", "150 to 275 °C": "the cycles deposit an excess of the co-reactant's metal, with solid C favoured; the co-reactant by itself, from the clean face, goes on depositing its own metal", "300 to 575 °C": "the cycles deposit an excess of the co-reactant's metal, with solid Al2O3 favoured; the co-reactant by itself, from the clean face, goes on depositing its own metal", "600 °C": "the cycles deposit an excess of the co-reactant's metal, off the film's composition, with solid Al2O3 favoured; the co-reactant by itself, from the clean face, goes on depositing its own metal", "625 to 650 °C": "the cycles deposit an excess of the co-reactant's metal, off the film's composition, with solid C favoured; the co-reactant by itself, from the clean face, goes on depositing its own metal"}, "°C": [100, 150, 200, 250, 300, 350, 400], "Cu in a cycle": [0.17, 0.13, 0.018, 0.016, 0.015, 0, 0], "Al in a cycle": [2.2, 46, 490, 2600, 4500, 6000, 7700], "Cu from the precursor alone, with no sink for its carbon": [0, 0, 0, 0, 0, 0, 0], "Cu from the precursor alone, if its residues can form solids, and its carbon graphite, with no barrier": [0, 0, 0, 0, 0, 0, 0], "atoms from AlH(CH3)2 alone, in one dose after a long exposure of the clean face": [2.2, 46, 490, 2600, 4500, 6000, 7700], "still_changing_in_the_last_cycle": "75 and 275 to 500 °C", "C left in broken ligands by its first dose": [2.0, 2.3, 1.6, 1.4, 1.4, 1.5, 1.5]}, "rev-vdW-DF2, if every adsorbate crowds every other": {"50 to 175 °C": "no growth of CuAl2, with solid AlF3 favoured; the co-reactant by itself, from the clean face, goes on depositing its own metal", "200 to 325 °C": "no growth of CuAl2, with solid C favoured; the co-reactant by itself, from the clean face, goes on depositing its own metal", "350 to 575 °C": "the cycles deposit an excess of the co-reactant's metal, with solid Al2O3 favoured; the co-reactant by itself, from the clean face, goes on depositing its own metal", "600 to 650 °C": "the cycles deposit an excess of the co-reactant's metal, off the film's composition, with solid Al2O3 favoured; the co-reactant by itself, from the clean face, goes on depositing its own metal"}}, "one_simulated_cycle": {"about": "Cycle 87 of rev-vdW-DF2's simulation at 400 °C, on each nm². Only the largest amounts are given.", "doses": [{"dose": "Cu(hfac)(vtms)", "gases_given_off_less_taken_up": {"Cu(hfac)(vtms)(g)": -0.044, "vtms(g)": 0.044}, "left_after_its_purge": {"O*": 13, "Al*": 13, "F*": 0.056}, "change_in_solids": {"Al(s)": -0.11, "CuAl2(s)": 0.031}}, {"dose": "AlH(CH3)2", "gases_given_off_less_taken_up": {"AlH(CH3)2(g)": -12000000, "Al(CH3)3(g)": 8000000, "H2(g)": 5900000, "[AlH(CH3)2]2(g)": -120000, "AlH2(CH3)(g)": 68000, "AlH3(g)": 610, "CH4(g)": 110}, "left_after_its_purge": {"O*": 13, "Al*": 13}, "change_in_solids": {"Al(s)": 3900000}}]}, "simulated_window_up_to_400_°C": {"rev-vdW-DF2": "none", "r²SCAN+rVV10": "none", "optB88-vdW": "none", "RPBE": "none", "agreement": "No functional has one.", "rev-vdW-DF2, if every adsorbate crowds every other": "none", "self-limited growth, without the window's other conditions": {"rev-vdW-DF2": "none", "r²SCAN+rVV10": "none", "optB88-vdW": "none", "RPBE": "50 °C"}}}